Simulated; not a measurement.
{"formula": "Ba2(C3O3N3)(OCN)", "space_group": "P-1", "property": "band gap", "method": {"name": "HSE06, without phonons or spin–orbit coupling, but for the values that name the coupling", "program": "dft"}, "notes": ["HSE06's band edges were sought on its k-mesh, at points where the ground state's bands lie at or near their edges, and where its own levels pointed to a narrower gap. So a place that symmetry doesn't fix is usually taken from those bands, and is only rough.", "Coordinates of k are in the reciprocal axes of the conventional cell.", "The remaining notes are on the crystal's structure and ground state.", "A real form can lie above another if it is made at high pressure or temperature. DFT can also misrank two forms, as r²SCAN puts rutile above anatase, and hcp Co above bcc."], "structure": {"cell": {"a": 6.937, "b": 7.123, "c": 9.141, "alpha": 83.25, "beta": 76.47, "gamma": 61.22}, "sites": [["Ba", "2i", 0.1203, 0.1906, 0.1268], ["Ba", "2i", 0.2399, 0.2156, 0.6227], ["C", "2i", 0.2063, 0.756, 0.5086], ["C", "2i", 0.2271, 0.6935, 0.1537], ["C", "2i", 0.4019, 0.4278, 0.8505], ["C", "2i", 0.4416, 0.3498, 0.2349], ["O", "2i", 0.0345, 0.8471, 0.1361], ["O", "2i", 0.1012, 0.6571, 0.5556], ["O", "2i", 0.2299, 0.3941, 0.8734], ["O", "2i", 0.4526, 0.17, 0.285], ["N", "2i", 0.2366, 0.5074, 0.2138], ["N", "2i", 0.3023, 0.8568, 0.4616], ["N", "2i", 0.3743, 0.6213, 0.7944], ["N", "2i", 0.4055, 0.7314, 0.1167]], "relaxed_in": "r²SCAN", "starting_structure": "a measured one from the Crystallography Open Database"}, "values": {"band_gap_eV": 5.74, "gap_type": "indirect, but nearly direct", "valence_top_at": "Γ", "conduction_bottom_at": "near k = (0.26, 0.14, 0.14)", "least_direct_gap_eV": 5.77, "least_direct_gap_at": "near k = (0.19, 0.08, 0.1)", "band_gap_with_spin_orbit_eV": 5.74}, "ground_state": {"method": "r²SCAN", "program": "dft", "energy_above_hull_meV_per_atom": 28, "band_gap_eV": 4.85, "magnetic_order": "none"}, "notes_on_the_results": {"notes": ["At their nearest, the two edges' k-points lie 0.24 Å⁻¹ apart.", "Spin–orbit coupling doesn't change the gap in r²SCAN on this structure, and so is taken not to change HSE06's.", "The remaining notes are on the crystal's structure and ground state.", "The crystal lies 28 meV per atom above another structure of this formula, one from the Materials Project in space group R-3c."], "on_the_method": {"known_error": "In our tests on crystals other than halides to which it gave 4 to 6 eV, HSE06 missed 14 measured band gaps by 0.4 eV on average, nearly always too narrow, and 28 edges of absorption by as much, either way."}}, "run_times": {"this_property": ["HSE06 single point with band energies (28 atoms, 18 k-points, bands at 4 k-points): 21 s on 16 vCPUs (AMD EPYC).", "r²SCAN+SOC single point with band energies (28 atoms, 40 k-points, with a search for the band edges over many further k-points): 25 s on 16 vCPUs (AMD EPYC).", "Together these used 12 vCPU-minutes.", "Of these, the runs added for a study of the band edges with spin–orbit coupling (methods run: r²SCAN+SOC) used 6.7 vCPU-minutes.", "A calculation may also rest on runs that weren't added for it."]}}